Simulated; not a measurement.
{"fragment": "MoCp2Cl2", "formula": "MoC10H10Cl2", "covered_by": "B*, 42 in the cell, or 24.0 a nm²", "abbreviations": {"Cp": "cyclopentadienyl, C5H5"}, "face": "Mo(110)", "about": "Part of a network of reactions for the thermal atomic layer deposition of Mo on itself. The slab was cut from the crystal at rev-vdW-DF2's lattice (a = 3.149 Å), and is 6.7 Å thick, with its lowest 50% of atoms held. In rev-vdW-DF2's tests of this slab with Cl, CO and an adatom, a finer k-mesh than the energies' moved an energy of adsorption by up to 0.03 eV (1.5%), a wider cell (where the site was the same) by 0.02 eV (0.8%), and more held layers by 0.02 eV (0.9%), where the percentages are of those energies' mean size. ", "method": "Plane-wave PAW DFT in our DFT code. rev-vdW-DF2 made the structures and vibrations, from starts that learned potentials proposed, and r²SCAN+rVV10, optB88-vdW and RPBE are single points on those structures. optB88-vdW is close kin to rev-vdW-DF2, so their agreement shows little. RPBE has no dispersion, so it binds large fragments too weakly, to the slab and to each other. A star marks what is adsorbed. Energies are electronic, with no zero-point energy unless they say so. PET-MAD ran with D3 dispersion. The slab is Mo100, with its lowest 50 atoms held, in a cell of 1.75 nm² by 27.5 Å, with a dipole correction. Its k-mesh is 2×2 shifted for structures and 3×3 for energies, which are extrapolated from a Gaussian smearing of 0.2 eV. Each energy had a search for lower electronic states. rev-vdW-DF2's also tested for a magnet, and the other methods have spin only where it found one. In a bond or a structure the slab's atoms are marked (s) and the layer's (l), and z is from the slab's highest atom under the layer alone. Atoms count as bonded within 1.22 times the sum of their covalent radii plus 0.1 Å, and hollows of different stacking aren't told apart. Wavenumbers are with the slab held still, so by the reduced mass the stretch of a bond to one of its atoms is too low, by up to about half where that atom is much the lighter. The layer is held still too, so the stretch of a heavy atom's bond to one of its light atoms can be several times too low. The layer serves as the surface. Its atoms stay near their places in the lowest arrangement found in which all touch the slab, and none of the slab's moves by over about 1.8 Å. Each energy is taken against that layer alone. Whatever the equation names is added to the whole layer. Whether such a layer would form, or last at a process's temperature, isn't tested here.", "the_layer_alone_in_rev-vdW-DF2": {"copies_by_their_bonds": {"B to 3 Mo": 34, "B to 4 Mo": 5, "B to 1 Mo": 3}, "contacts_of_bonding_length_between_copies": {"B–B": 69}}, "known_errors": ["Against 9 binding energies of H, O and small molecules on Ru, Rh and Ir, derived from measurements, the mean absolute error was 0.33 eV (29% of the mean size) in rev-vdW-DF2, 0.49 (43%) in r²SCAN+rVV10, 0.33 (29%) in optB88-vdW and 0.29 (25%) in RPBE. In rev-vdW-DF2, all of them were too strong. RPBE's error is mostly that of NH₃ and two alkanes, which it binds too weakly or not at all. In rev-vdW-DF2, 7 differences between them of over 0.2 eV (0.61 on average) were 25% off, and 100% had the right sign. So rev-vdW-DF2 missed our pass mark (0.2 eV and 25%, with differences under 50% off and 85% right in sign). Trends between faces are barely tested. No measured case had a halogen, a precursor or a large ligand, or was on Mo or a compound.", "In all 26 whole reactions that were checked against tabulated enthalpies (of metal halides, carbonyls and RuO₄), all four methods put the way from the gaseous precursor to the film too far uphill, by a mean 1.6 to 1.9 eV a molecule (47% to 57% of the mean size). Their spread doesn't show this error, and how it's shared among the steps is unknown.", "That check is of clean faces. Among spectators only two values were checked, water's binding among O on Ru and CO's barrier to burning among O on Rh (with 0.44 of a layer, against the measured 0.5), and the mean absolute error was 0.18 eV (20% of the mean size) in rev-vdW-DF2, 0.33 (37%) in r²SCAN+rVV10, 0.18 (21%) in optB88-vdW and 0.27 (30%) in RPBE. These are too few for a pass.", "A lower arrangement may exist. A fragment that is no step's reactant has seldom had such a start.", "Of 161 random states and tops on covered faces, a search twice as long from another seed found one lower by over 0.1 eV for 29 (18%), by 1.12 eV at most, and only a higher one for 25. It found one for 1 of the 2 that had none.", "In 14 random cases with no spin in the narrower cells, VASP's r²SCAN+rVV10 gave the saddles' heights over their two ends within 0.008 eV of this program's on average (1.0% of their mean size), and 0.04 eV at worst."], "search": "The learned potential PET-MAD relaxed 112 starts, and then 96 changes to the lowest. The starts brought the free molecule down onto the layer, so a lower form may lie behind a barrier. Another learned potential relaxed the lowest again, with more starts. DFT relaxed 3 of the proposed structures.", "reaction": "MoCp2Cl2(g) → MoCp2Cl2*", "its_energy_eV": {"covered": {"rev-vdW-DF2": -2.01, "r²SCAN+rVV10": -2.12, "optB88-vdW": -2.13, "RPBE": -0.65, "range": "1.48 eV, 86% of their mean size (0.12 eV without RPBE)", "signs": "agree"}, "clean": {"rev-vdW-DF2": -3.28, "r²SCAN+rVV10": -3.61, "optB88-vdW": -3.09, "RPBE": -0.93}}, "rise_from_the_clean_face_eV": {"rev-vdW-DF2": 1.26, "r²SCAN+rVV10": 1.49, "optB88-vdW": 0.96, "RPBE": 0.27, "range": "1.22 eV, 123% of their mean size (0.53 eV without RPBE)", "signs": "agree"}, "in_rev-vdW-DF2": {"bonded": "Cl to 1 B", "bonded_on_the_clean_face": "Mo to 1 Mo; C to 2 Mo (×2); C to 1 Mo (×3); H to 1 Mo; Cl to 2 Mo; Cl to 1 Mo", "bonds_to_the_slab_Å": {"Cl23–B(l)": [1.9]}, "own_bonds_Å": {"Mo1–C2": 2.25, "Mo1–C4": 2.27, "C2–C4": 1.43, "Mo1–C6": 2.35, "C4–C6": 1.44, "Mo1–C8": 2.4, "C6–C8": 1.41, "Mo1–C10": 2.32, "C2–C10": 1.44, "C8–C10": 1.42, "Mo1–C12": 2.39, "Mo1–C14": 2.34, "C12–C14": 1.43, "Mo1–C16": 2.29, "C14–C16": 1.42, "Mo1–C18": 2.25, "C16–C18": 1.44, "Mo1–C20": 2.35, "C12–C20": 1.41, "C18–C20": 1.44, "Mo1–Cl22": 2.45, "Mo1–Cl23": 2.55}, "bader_charge_e": 0.11, "bader_charges_e": {"Mo1": 1.45, "C2": -0.12, "C4": -0.14, "C6": -0.11, "C8": -0.06, "C10": -0.13, "C12": -0.1, "C14": -0.11, "C16": -0.11, "C18": -0.14, "C20": -0.1, "Cl22": -0.57, "Cl23": -0.58}, "work_function_eV": {"the_layer_alone": 5.47, "with_it": 4.5}, "structure_Å": "Mo1 0.00 0.00 5.61; C2 1.95 1.01 5.08; H3 2.82 0.45 4.77; C4 0.94 1.50 4.19; H5 0.92 1.39 3.11; C6 0.03 2.26 4.99; H7 -0.87 2.75 4.63; C8 0.46 2.24 6.34; H9 -0.06 2.68 7.18; C10 1.63 1.44 6.42; H11 2.20 1.23 7.32; C12 1.28 -1.83 4.76; H13 1.98 -1.71 3.93; C14 1.56 -1.65 6.15; H15 2.54 -1.40 6.57; C16 0.37 -1.85 6.89; H17 0.26 -1.79 7.97; C18 -0.67 -2.12 5.94; H19 -1.71 -2.29 6.17; C20 -0.09 -2.13 4.62; H21 -0.61 -2.31 3.69; Cl22 -1.68 0.42 7.34; Cl23 -2.15 0.21 4.25; B(l) -1.94 0.20 2.36"}, "notes": ["MoCp2Cl2* is bound differently on the clean face (Mo to 1 Mo; C to 2 Mo (×2); C to 1 Mo (×3); H to 1 Mo; Cl to 2 Mo; Cl to 1 Mo), so the two faces' values are of unlike states."], "doubts": ["Some of these results are doubtful; see the notes after them."], "notes_on_the_results": {"doubts": ["In rev-vdW-DF2 1 of 5 starts of MoCp2Cl2* on the clean face didn't stay as they were. The lowest of those became Mo(cyclo[CCHCHCHCH])CpCl* + Cl* + H*, 3.15 eV below the given state, which may be short-lived.", "On PET-MAD 28 of 64 starts of MoCp2Cl2* on the clean face broke up, so it may split as it lands. Its state is only the lowest that stayed whole."]}, "run_times": ["a search for a fragment's layers with the learned potential PET-MAD (142 atoms): 2,885 s on 16 vCPUs (AMD EPYC).", "anneals by molecular dynamics, and relaxations with a learned potential, and not DFT (142 atoms): 61 s on one shared H100.", "relaxations with a learned potential, and not DFT, 2 runs (142 to 165 atoms): 2 to 50 s each on one shared H100.", "rev-vdW-DF2 relaxation of a slab in our DFT code, 7 runs (142 to 165 atoms): 243 to 1,294 s each on 16 vCPUs (AMD EPYC, Intel Xeon).", "rev-vdW-DF2 single point on a slab in our DFT code, with a search for lower electronic states, 2 runs (142 atoms): 99 to 507 s each on 16 vCPUs (AMD EPYC).", "a search for a fragment's poses with the learned potential PET-MAD (165 atoms): 1,593 s on 16 vCPUs (AMD EPYC).", "a run of our DFT code that needed more memory, 2 runs (142 to 165 atoms): 278 to 368 s each on 16 vCPUs (AMD EPYC, Intel Xeon).", "rev-vdW-DF2 single point on a slab in our DFT code, with a search for lower electronic states, 2 runs (142 to 165 atoms): 387 to 698 s each on 32 vCPUs (AMD EPYC, Intel Xeon).", "r²SCAN+rVV10 single point on a slab in our DFT code, with a search for lower electronic states, 2 runs (142 to 165 atoms): 422 to 1,182 s each on 16 vCPUs (AMD EPYC, Intel Xeon).", "optB88-vdW single point on a slab in our DFT code, with a search for lower electronic states, 2 runs (142 to 165 atoms): 166 to 317 s each on 16 vCPUs (AMD EPYC, Intel Xeon).", "RPBE single point on a slab in our DFT code, with a search for lower electronic states, 2 runs (142 to 165 atoms): 121 to 144 s each on 16 vCPUs (AMD EPYC).", "rev-vdW-DF2 force constants of an adsorbate by finite differences in our DFT code, 4 runs (165 atoms): 1,709 to 5,401 s each on 16 vCPUs (AMD EPYC, Intel Xeon)."]}